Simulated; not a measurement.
{"formula": "Ca2CuFeO3Se", "space_group": "P4/nmm", "property": "Raman spectrum", "method": {"name": "harmonic modes at Γ, from force constants by displacements in r²SCAN", "program": "The DFT code, with our own scripts for the modes and their symmetries", "known_error": "In our tests on 11 magnets with a gap, ten of them with a U, half of 62 measured Raman lines were met within 1.2%, and nine in ten within 3.8%."}, "notes": ["Only a few kinds of bond are examined in naming a mode's motion, so it may also stretch others.", "The magnetic order has less symmetry than the atoms, and the modes are averaged over its domains, so any splitting that it causes is left out.", "Scattering by magnons is left out.", "The remaining notes are on the crystal's structure and ground state.", "r²SCAN can choose the wrong magnetic order, or give one to a crystal that really has none."], "caution": "Some of these results are doubtful; see the notes after them.", "values": {"lines_allowed_by_symmetry": 16, "strongest_line_cm-1": null, "strongest_line_percent_of_area": null, "strongest_line_efficiency_1e-9_per_cm_per_sr": null, "total_efficiency_1e-9_per_cm_per_sr": null, "lines": [{"frequency_cm-1": 56, "symmetry": "Eg", "kinetic_energy_and_motion": "Ca 56%, Fe 15%"}, {"frequency_cm-1": 71, "symmetry": "Eg", "kinetic_energy_and_motion": "Ca 39%, Se 24%, Cu 22%"}, {"frequency_cm-1": 101, "symmetry": "B1g", "kinetic_energy_and_motion": "Cu 100%"}, {"frequency_cm-1": 101, "symmetry": "Eg", "kinetic_energy_and_motion": "Cu 32%, O 26%, Fe 19%"}, {"frequency_cm-1": 136, "symmetry": "A1g", "kinetic_energy_and_motion": "Fe 35%, Ca 23%, O 23%"}, {"frequency_cm-1": 162, "symmetry": "Eg", "kinetic_energy_and_motion": "Se 47%, Cu 37%"}, {"frequency_cm-1": 187, "symmetry": "A1g", "kinetic_energy_and_motion": "Se 70%, Fe 23%"}, {"frequency_cm-1": 196, "symmetry": "Eg", "kinetic_energy_and_motion": "Ca 57%, O 19%"}, {"frequency_cm-1": 228, "symmetry": "A1g", "kinetic_energy_and_motion": "Ca 73%"}, {"frequency_cm-1": 240, "symmetry": "B1g", "kinetic_energy_and_motion": "O 100%"}, {"frequency_cm-1": 251, "symmetry": "Eg", "kinetic_energy_and_motion": "O 64%, Ca 24%"}, {"frequency_cm-1": 299, "symmetry": "Eg", "kinetic_energy_and_motion": "O 67%, Fe 28%"}, {"frequency_cm-1": 301, "symmetry": "A1g", "kinetic_energy_and_motion": "Ca 91%"}, {"frequency_cm-1": 459, "symmetry": "A1g", "kinetic_energy_and_motion": "O 79%"}, {"frequency_cm-1": 599, "symmetry": "Eg", "kinetic_energy_and_motion": "O 94%; stretches Fe–O"}, {"frequency_cm-1": 678, "symmetry": "A1g", "kinetic_energy_and_motion": "O 88%; stretches Fe–O"}], "optical_modes_by_where_symmetry_allows_them": {"Raman": "6A1g + 2B1g + 8Eg", "infrared": "6A2u + 7Eu", "neither Raman nor infrared": "B2u"}}, "structure": {"origin_choice": 2, "cell": {"a": 3.835, "c": 15.341}, "sites": [["Ca", "2c", 0.25, 0.25, 0.199], ["Ca", "2c", 0.25, 0.25, 0.4158], ["Cu", "2a", 0.75, 0.25, 0], ["Fe", "2c", 0.25, 0.25, 0.6836], ["O", "2c", 0.25, 0.25, 0.5608], ["O", "4f", 0.75, 0.25, 0.2947], ["Se", "2c", 0.25, 0.25, 0.896]], "relaxed_in": "r²SCAN", "starting_structure": "a calculated one from the Open Quantum Materials Database"}, "ground_state": {"method": "r²SCAN", "program": "dft", "energy_above_hull_meV_per_atom": 11, "magnetic_order": "antiferromagnetic"}, "notes_on_the_results": {"notes": ["The lines' areas aren't calculated. The DFT code gives a magnet's only in a GGA, and in PBEsol without a U this one has no gap, or almost none.", "Its harmonic spectrum, by frozen waves, has a mode of 106i cm⁻¹ at M, so the crystal may distort at 0 K, and all of this is for the undistorted structure.", "The remaining notes are on the crystal's structure and ground state.", "Without a U, the gap in r²SCAN of a compound with moments on an open d shell can be several times too narrow."]}, "run_times": {"this_property": ["r²SCAN finite-difference Γ-point phonons with their ground state, 2 runs (32 atoms, spin-polarised): 51 min (100 k-points) and 3.3 h (324 k-points) on 16 vCPUs (AMD EPYC).", "PBEsol single point (32 atoms, 18 k-points, spin-polarised): 31 s on 4 vCPUs (AMD EPYC).", "Together these used 66 vCPU-hours."]}}